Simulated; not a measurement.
{"formula": "La2Ag2In3", "space_group": "Cmcm", "property": "electric field gradients and quadrupole couplings", "method": {"name": "r²SCAN", "program": "dft", "known_error": "In our tests on 74 crystals, 83 quadrupole couplings of various elements lay typically 10% from the measured ones, and within 25% four times in five, though small ones can be far off."}, "notes": ["The gradients are for atoms at rest. Vzz is the tensor's principal value of largest size. A coupling is the size of eQVzz/h, for the isotope's tabulated quadrupole moment Q (Stone, IAEA, INDC(NDS)-0833, 2021). A site's number counts its element's sites in the structure's order.", "Spin–orbit coupling is left out, which can move the gradients at and beside In. In our tests it moved some heavy elements' by next to nothing, and Bi's in Bi₂Se₃ by over half."], "caution": "Some of these results are doubtful; see the notes after them.", "structure": {"cell": {"a": 4.694, "b": 20.502, "c": 7.742}, "sites": [["La", "4c", 0, 0.0544, 0.25], ["La", "4c", 0, 0.8395, 0.25], ["Ag", "8f", 0, 0.3097, 0.5591], ["In", "4c", 0, 0.2235, 0.25], ["In", "8f", 0, 0.4374, 0.0685]], "relaxed_in": "r²SCAN", "starting_structure": "a calculated one from the Alexandria database"}, "values": {"sites": {"La1": {"Vzz_1e21_V_per_m2": -5.62, "asymmetry": 0.22, "isotope": "139La", "quadrupole_coupling_size_MHz": 28.0, "highest_NQR_line_MHz": 5.97}, "La2": {"Vzz_1e21_V_per_m2": 7.2, "asymmetry": 0.24, "isotope": "139La", "quadrupole_coupling_size_MHz": 35.9, "highest_NQR_line_MHz": 7.64}, "Ag": {"Vzz_1e21_V_per_m2": -4.4, "asymmetry": 0.21}, "In1": {"Vzz_1e21_V_per_m2": -7.85, "asymmetry": 0.27, "Vzz_axis": "along a", "isotope": "115In", "quadrupole_coupling_size_MHz": 146, "highest_NQR_line_MHz": 24.3}, "In2": {"Vzz_1e21_V_per_m2": -1.12, "asymmetry": 0.74, "Vzz_axis": "at 18° to its shortest bond (to In)", "isotope": "115In", "quadrupole_coupling_size_MHz": 20.9, "highest_NQR_line_MHz": 3.33}}}, "ground_state": {"method": "r²SCAN", "program": "dft", "energy_above_hull_meV_per_atom": 68, "magnetic_order": "none"}, "notes_on_the_results": {"notes": ["At In2, a coarser mesh of k-points changes the gradient by 6%.", "By Löwdin's projections, In1's p orbital along the axis of Vzz holds 0.94 electrons, and the two across it 0.83 each on average; In2's p orbital along the axis of Vzz holds 0.76 electrons, and the two across it 0.84 each on average. These counts move charge from anions to cations, so they compare only between sites with like neighbours, and to about 0.03 electron. In our tests an imbalance of under 0.2 electron followed the gradient poorly.", "At La1, La2 and Ag, a coarser mesh of k-points may change the gradient by up to a quarter, or by 0.04 × 10²¹ V/m² where it is small."]}, "run_times": {"this_property": ["r²SCAN single point with electric field gradients, 2 runs (14 atoms): 24 s (288 k-points) and 51 s (560 k-points) on 16 vCPUs (Intel Xeon).", "r²SCAN single point (14 atoms, 288 k-points): 29 s on 16 vCPUs (Intel Xeon).", "Together these used 28 vCPU-minutes."]}}